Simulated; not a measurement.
{"material": "amorphous Sn₇₂Ga₂₈ oxide", "family": "amorphous oxide semiconductors", "design": {"base": "Sn", "second": "Ga", "second_percent": 28, "third": null, "third_percent": 0, "fourth": null, "fourth_percent": 0}, "nominal_atomic_percent": {"Ga": 9.79, "O": 65.03, "Sn": 25.17}, "method": "One cell of this glass, which learned potentials quenched from the melt and DFT then relaxed. One cell's values scatter about the glass's. Springs kept the hot anions from pairing. So fast a quench leaves more disorder than a real glass has, and the composition may really crystallise or unmix. VASP then calculated the cells in r²SCAN+rVV10 at one k-point, without spin. A cell counts as relaxed if no force is over 0.15 eV/Å. A learned potential proposes how the ions follow a strain or a field, and directions in which it slides are pinned. That can leave one cell's modulus a fifth too high. The moduli are Voigt's averages, an upper bound. Neighbours are counted within 1.32 times the cation's usual distance to its three nearest anions, and their means are over the cations. The mean bond length averages each kind of bond's median. The formation energy is from the elements' crystals and molecules, whose runs had their own cutoff and k-meshes, with no correction. The electrons' responses are plain r²SCAN's. ε∞ is from our DFT code, by perturbation theory on a 3×3×3 mesh, with the cells as VASP had relaxed them. The ions' part of κ is VASP's, with Born charges from a finite field at one k-point. The spectrum is VASP's, of independent electrons on a 3×3×3 mesh, with the empty bands raised by HSE06's shift. Tauc's line is fitted where α is 30,000 to 200,000 per cm, and no gap is given where it ends well below the cells' lowest transitions. The index is at 633 nm, from our DFT code's ε∞, with that spectrum's dispersion.", "check_against_measurements": {"summary": "Against measurements on dense films and bulk glasses of oxides and oxynitrides, this method's mean error, and its root-mean-square error in a change, were: density 1% low and 5% (45 cases); Young's modulus 18% low and 21% (29 cases); index 1% high and 3% (34 cases); dielectric constant κ 3% low and 37% (76 cases); Tauc gap 13% low and 23% (31 cases, and 1 with no value). Over amorphous materials of all sorts, they were 1% high and 2% for 50 bond lengths, and 1% high and 13% for 53 coordination numbers. No formation energy or thermal conductivity was compared. Those cases had ε∞ from VASP's finite field at one k-point, so the index and κ with our DFT code's ε∞ haven't been compared with measurements.", "properties": {"density": {"bar": "met", "least_change_taken_as_resolved": "12%"}, "Young's modulus": {"bar": "missed, with an error in a change of 21% (23% among films), against a bar of 11% and 64% for predicting no change", "least_change_taken_as_resolved": "26%"}, "refractive index": {"bar": "missed, with an error in a change of 4.1% among films, against a bar of 3.5% and 19% for predicting no change", "least_change_taken_as_resolved": "7%"}, "dielectric constant κ": {"bar": "missed, with an error in a change of 37% (45% among films), against a bar of 15% and 90% for predicting no change", "least_change_taken_as_resolved": "57%"}, "mean bond length": {"bar": "missed, with an error in a change of 2.7% among films, against a bar of 2% and 22% for predicting no change", "least_change_taken_as_resolved": "4%"}, "mean coordination number": {"bar": "missed, with an error in a change of 13% (15% among films), against a bar of 10% and 69% for predicting no change", "least_change_taken_as_resolved": "17%"}}}, "atoms_in_the_cell": {"Ga": 10, "O": 65, "Sn": 25}, "density_g_per_cm3": 6.236, "youngs_modulus_gpa": 131.365, "mean_coordination": 5.571, "mean_bond_length_angstrom": 2.024, "formation_energy_ev_per_atom": -1.771, "static_dielectric_constant": 15.013, "refractive_index": 2.102, "bulk_modulus_gpa": 113.855, "shear_modulus_gpa": 50.227, "electronic_dielectric_constant": 4.205, "hse06_gap_between_levels_at_gamma_ev": 2.379, "failures": [], "structure_from_the_learned_potential": {"cubic_cell_side_angstrom": 10.801, "positions_angstrom": {"Ga": [[4.94, 0.949, 10.482], [8.892, 10.372, 8.28], [10.239, 6.537, 7.889], [4.968, 8.771, 0.788], [8.266, 2.092, 10.11], [3.09, 9.178, 5.255], [8.883, 3.241, 5.497], [3.299, 3.973, 4.994], [0.69, 6.036, 1.501], [3.28, 0.665, 1.937]], "O": [[8.142, 1.437, 5.725], [7.864, 4.736, 6.092], [0.427, 7.531, 2.561], [1.469, 8.352, 4.736], [9.509, 5.857, 1.51], [7.335, 6.77, 3.359], [10.596, 3.014, 6.256], [0.571, 9.766, 1.015], [4.521, 8.793, 4.28], [9.665, 9.281, 3.507], [8.837, 8.543, 1.047], [7.07, 9.749, 7.684], [4.741, 7.126, 1.668], [6.887, 3.114, 3.396], [2.198, 10.54, 6.073], [1.81, 1.635, 1.239], [6.923, 6.397, 10.265], [1.266, 7.049, 10.721], [8.759, 8.944, 9.373], [6.658, 1.193, 0.307], [8.996, 0.546, 0.27], [2.315, 3.218, 8.933], [4.773, 1.147, 8.667], [3.415, 8.217, 6.944], [7.463, 9.183, 4.958], [6.177, 9.428, 2.191], [8.141, 4.042, 9.033], [10.291, 2.323, 9.835], [9.548, 6.772, 4.547], [10.3, 1.864, 1.927], [4.21, 2.304, 0.754], [7.902, 0.466, 3.012], [0.61, 8.072, 8.362], [6.066, 2.763, 7.213], [2.042, 2.73, 3.996], [9.568, 6.644, 9.692], [0.199, 4.866, 8.825], [5.953, 6.621, 7.735], [4.785, 1.076, 3.026], [9.926, 10.083, 6.75], [4.559, 4.516, 6.635], [1.022, 1.269, 7.55], [0.744, 4.315, 0.72], [5.205, 4.301, 9.232], [10.687, 10.414, 9.38], [4.011, 10.374, 0.582], [2.894, 6.048, 8.426], [3.242, 5.123, 0.488], [8.448, 7.177, 7.313], [8.089, 1.23, 8.466], [2.502, 9.859, 9.034], [9.622, 3.418, 3.814], [8.259, 3.365, 0.718], [2.966, 2.631, 6.259], [2.779, 5.783, 5.174], [5.924, 4.797, 1.51], [0.058, 0.526, 4.371], [2.504, 10.41, 3.237], [4.392, 4.291, 3.535], [0.328, 5.857, 6.486], [5.659, 6.466, 5.15], [6.392, 9.243, 10.422], [5.329, 0.393, 5.68], [4.411, 7.658, 10.042], [1.069, 5.138, 3.142]], "Sn": [[7.594, 10.218, 1.033], [10.435, 8.444, 10.389], [0.868, 3.201, 2.45], [5.468, 6.048, 3.155], [9.1, 7.46, 2.699], [4.092, 2.951, 7.964], [6.66, 4.605, 7.746], [2.717, 7.943, 9.005], [4.144, 6.432, 6.602], [1.908, 4.956, 9.899], [0.824, 6.438, 4.715], [6.482, 0.831, 7.185], [0.208, 0.836, 0.257], [7.053, 8.02, 8.863], [8.556, 5.205, 10.662], [1.029, 10.074, 7.696], [7.696, 6.951, 5.444], [0.321, 3.001, 8.18], [8.48, 2.4, 2.535], [0.791, 9.526, 3.104], [5.303, 2.935, 2.268], [5.006, 5.758, 10.745], [9.007, 10.573, 4.901], [5.825, 10.265, 4.01], [1.353, 1.548, 5.53]]}}, "structure_relaxed_by_dft": {"cubic_cell_side_angstrom": 10.78, "positions_angstrom": {"Ga": [[4.934, 0.933, 10.467], [8.881, 10.362, 8.266], [10.215, 6.521, 7.866], [4.948, 8.749, 0.793], [8.25, 2.101, 10.087], [3.101, 9.184, 5.226], [8.862, 3.24, 5.469], [3.293, 3.97, 4.984], [0.707, 6.029, 1.503], [3.274, 0.681, 1.941]], "O": [[8.13, 1.434, 5.711], [7.856, 4.734, 6.071], [0.448, 7.53, 2.566], [1.445, 8.362, 4.761], [9.499, 5.852, 1.515], [7.319, 6.747, 3.338], [10.582, 3.016, 6.222], [0.571, 9.754, 1.023], [4.53, 8.747, 4.254], [9.637, 9.275, 3.487], [8.824, 8.526, 1.044], [7.043, 9.718, 7.653], [4.693, 7.104, 1.674], [6.879, 3.119, 3.415], [2.219, 10.541, 6.071], [1.797, 1.641, 1.243], [6.915, 6.398, 10.261], [1.281, 7.051, 10.697], [8.735, 8.927, 9.358], [6.644, 1.22, 0.347], [8.978, 0.528, 0.234], [2.307, 3.209, 8.913], [4.764, 1.133, 8.646], [3.422, 8.223, 6.939], [7.454, 9.143, 4.944], [6.175, 9.386, 2.183], [8.122, 4.038, 9.013], [10.264, 2.318, 9.807], [9.534, 6.768, 4.548], [10.266, 1.832, 1.922], [4.188, 2.291, 0.765], [7.881, 0.461, 3.011], [0.616, 8.051, 8.33], [6.048, 2.752, 7.173], [2.039, 2.719, 3.978], [9.562, 6.634, 9.684], [0.187, 4.854, 8.808], [5.932, 6.604, 7.741], [4.797, 1.072, 3.028], [9.907, 10.042, 6.727], [4.547, 4.513, 6.623], [0.994, 1.257, 7.535], [0.731, 4.303, 0.719], [5.203, 4.275, 9.223], [10.679, 10.39, 9.357], [3.986, 10.345, 0.59], [2.894, 6.033, 8.41], [3.231, 5.102, 0.489], [8.43, 7.156, 7.305], [8.046, 1.228, 8.451], [2.503, 9.853, 9.022], [9.625, 3.421, 3.779], [8.257, 3.372, 0.725], [2.959, 2.627, 6.257], [2.786, 5.794, 5.153], [5.927, 4.788, 1.503], [0.067, 0.523, 4.364], [2.52, 10.379, 3.249], [4.381, 4.281, 3.515], [0.338, 5.817, 6.472], [5.658, 6.449, 5.152], [6.368, 9.258, 10.39], [5.299, 0.352, 5.673], [4.412, 7.638, 10.014], [1.077, 5.126, 3.15]], "Sn": [[7.583, 10.196, 1.03], [10.414, 8.432, 10.373], [0.829, 3.197, 2.46], [5.45, 6.042, 3.154], [9.085, 7.45, 2.698], [4.085, 2.951, 7.956], [6.646, 4.592, 7.719], [2.713, 7.933, 8.989], [4.137, 6.433, 6.596], [1.893, 4.949, 9.878], [0.828, 6.437, 4.712], [6.439, 0.816, 7.181], [0.209, 0.835, 0.249], [7.03, 8.011, 8.847], [8.544, 5.204, 10.646], [1.034, 10.044, 7.669], [7.683, 6.951, 5.435], [0.316, 2.997, 8.152], [8.453, 2.394, 2.527], [0.789, 9.522, 3.106], [5.307, 2.929, 2.261], [4.996, 5.738, 10.722], [8.992, 10.552, 4.897], [5.827, 10.236, 3.994], [1.356, 1.548, 5.522]]}}, "run_times": ["r²SCAN response to a field in our DFT code, 4 runs (100 to 103 atoms): 27 to 31 s each on one H100."]}